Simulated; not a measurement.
{"formula": "Zr4C2Se", "space_group": "R-3m", "property": "magnetic ground state among collinear orders", "method": {"name": "r²SCAN", "program": "dft", "known_error": "On metals with no moment on V to Ni or in an f shell in our tests, it told rightly whether a magnet has a net moment or is an antiferromagnet in 4 of 7, gave moments to 7 of 18 that have no magnetic order, and made weak magnets' moments several times too large. Its competing phases and elements may have used any of our builds. Put on one zero, their energies agreed within 0.13 meV per atom in nine of ten, but about one magnetic run in fifty ended in another state."}, "notes": ["The moments are spins alone, and a site's is that within a sphere whose radius is about 0.4 of its atom's shortest bond.", "A label such as Zr1 counts that element's sites, in the structure's order.", "The polarisation is averaged over about 0.1 eV."], "caution": "Some of these results are doubtful; see the notes after them.", "values": {"magnetic_order": "ferromagnetic", "kind_of_order_is_decided_in_this_method": false, "net_moment_μB_per_formula_unit": 0.3, "magnetisation_T": 0.03, "site_moments_μB": {"Zr1": 0.05}, "spin_polarisation_at_fermi_level_percent": 73, "list_of_orders": [{"order": "parallel spins", "energy_meV_per_magnetic_atom": 0}, {"order": "no moments", "energy_meV_per_magnetic_atom": 10.0}]}, "structure": {"cell": {"a": 3.422, "c": 35.119}, "sites": [["Zr", "6c", 0, 0, 0.1265], ["Zr", "6c", 0, 0, 0.2769], ["C", "6c", 0, 0, 0.4234], ["Se", "3a", 0, 0, 0]], "relaxed_in": "r²SCAN", "starting_structure": "a calculated one from the Alexandria database"}, "ground_state": {"method": "r²SCAN", "program": "dft", "energy_above_hull_meV_per_atom": 56}, "notes_on_the_results": {"notes": ["By their coarse meshes of k-points, the list's energies can be several meV off.", "The magnetic order is undecided, since a rougher run with opposed spins, which are slight within the atomic spheres, ended near or below parallel spins and wasn't followed up. The values are for the lowest of the other states. DFT often gives a metal weak moments that the real one lacks, so this one's may not be real.", "No state is clearly lower than this one, of those found from six collinear starts. The list's distances and energies, per magnetic atom, are from rougher runs with fewer k-points, on the structure relaxed from parallel spins. With the full k-points, and relaxed only where that promised a gain, the best other state lies 9.4 meV per magnetic atom higher. One rougher run, whose opposed spins are slight within the atomic spheres, ended level with parallel spins, and isn't counted among the other states. So parallel spins may lead by less or not at all. The atoms that count as magnetic here are half of the Zr."]}}